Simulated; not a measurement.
{"step": "Rh(MeCp)(chd)* → Rh(cyclo[CH2CHCHCHCHCH])(MeCp)* + H*", "covered_by": "CO*, 12 in the cell, or 7.6 a nm²", "abbreviations": {"MeCp": "methylcyclopentadienyl, C6H7", "chd": "1,3-cyclohexadiene, C6H8"}, "face": "Rh(111)", "about": "Part of a network of reactions for the thermal atomic layer deposition of Rh on itself. The slab was cut from the crystal at rev-vdW-DF2's lattice (a = 3.811 Å), and is 6.6 Å thick, with its lowest 50% of atoms held. In rev-vdW-DF2's tests of this slab with Cl, CO and an adatom, a finer k-mesh than the energies' moved an energy of adsorption by up to 0.01 eV (0.6%), a wider cell (where the site was the same) by 0.04 eV (2.1%), and more held layers by 0.06 eV (3.0%), where the percentages are of those energies' mean size. The clean slab has no moment in rev-vdW-DF2, but r²SCAN+rVV10 has a magnetic state that is 3 meV an atom lower, which isn't used.", "method": "Plane-wave PAW DFT in our DFT code. rev-vdW-DF2 made the structures and vibrations, from starts that learned potentials proposed, and r²SCAN+rVV10, optB88-vdW and RPBE are single points on those structures. optB88-vdW is close kin to rev-vdW-DF2, so their agreement shows little. RPBE has no dispersion, so it binds large fragments too weakly, to the slab and to each other. A star marks what is adsorbed. Energies are electronic, with no zero-point energy unless they say so. PET-MAD ran with D3 dispersion. The slab is Rh100, with its lowest 50 atoms held, in a cell of 1.57 nm² by 27.5 Å, with a dipole correction. Its k-mesh is 2×2 shifted for structures and 3×3 for energies, which are extrapolated from a Gaussian smearing of 0.2 eV. Each energy had a search for lower electronic states. rev-vdW-DF2's also tested for a magnet, and the other methods have spin only where it found one. In a bond or a structure the slab's atoms are marked (s) and the layer's (l), and z is from the slab's highest atom under the layer alone. Atoms count as bonded within 1.22 times the sum of their covalent radii plus 0.1 Å, and hollows of different stacking aren't told apart. Wavenumbers are with the slab held still, so by the reduced mass the stretch of a bond to one of its atoms is too low, by up to about half where that atom is much the lighter. The layer is held still too, so the stretch of a heavy atom's bond to one of its light atoms can be several times too low. The layer's copies are spectators, and whatever the equation names is added to them. Every structure has that same count, which stay whole on the slab but are arranged anew, and its energy is taken against the layer alone, as its own search arranged it, which needn't be the lowest way. What is added can squeeze the spectators into the rest of a small cell, which can cost more than on a wide face at this coverage. Only a metal atom that is added, bare or in a complex, may bond to spectators, and not if one of its ligands is their like. Any other bond to one counts as another species, and so as another step. Whether such a layer would form, or last at a process's temperature, isn't tested here. Each reactant and product is at its lowest found, in a cell of its own with the whole layer. But Rh(MeCp)(chd)* was sought by landing the free molecule, so a lower form may lie behind a barrier. A path may pass through such a form, and the values still count from the given one.", "the_layer_alone_in_rev-vdW-DF2": {"copies_by_their_bonds": {"C to 3 Rh": 9, "C to 1 Rh": 3}}, "search": "The learned potential PET-MAD began 18 scans and 40 guesses with the bonds half made, tried tops in 64 further arrangements of the spectators, and refined the lowest. DFT tried 3 of its lowest paths, and a lower one may exist. Moves between sites, of the spectators too, are taken to be faster than the step.", "known_errors": ["Against 15 barriers of small molecules on Ru, Rh, Ir and NiAl, derived from measurements (three are those of functionals that match molecular beams, one of them RPBE), the mean absolute error was 0.41 eV (46% of the mean size) in rev-vdW-DF2, 0.50 (55%) in r²SCAN+rVV10, 0.35 (39%) in optB88-vdW and 0.16 (18%) in RPBE. On average rev-vdW-DF2 put the 7 from the gas 0.56 eV (77%) too low, the 5 splittings on the surface 0.29 eV (31%) too low and the 3 recombinations 0.28 eV (22%) too high. In rev-vdW-DF2, 29 differences between them of over 0.2 eV (0.87 on average) were 58% off, and 86% had the right sign. So rev-vdW-DF2 missed our pass mark (0.2 eV and 25%, with differences under 50% off and 85% right in sign). RPBE met it. Trends between faces are barely tested. No measured case had a halogen, a precursor or a large ligand, or was on Mo or a silicide.", "In all 26 whole reactions that were checked against tabulated enthalpies (of metal halides, carbonyls and RuO₄), all four methods put the way from the gaseous precursor to the film too far uphill, by a mean 1.6 to 1.9 eV a molecule (47% to 57% of the mean size). Their spread doesn't show this error, and how it's shared among the steps is unknown.", "That check is of clean faces. Among spectators only two values were checked, water's binding among O on Ru and CO's barrier to burning among O on Rh (with 0.44 of a layer, against the measured 0.5), and the mean absolute error was 0.18 eV (20% of the mean size) in rev-vdW-DF2, 0.33 (37%) in r²SCAN+rVV10, 0.18 (21%) in optB88-vdW and 0.27 (30%) in RPBE. These are too few for a pass.", "A lower arrangement may exist. A fragment that is no step's reactant has seldom had such a start.", "Of 161 random states and tops on covered faces, a search twice as long from another seed found one lower by over 0.1 eV for 29 (18%), by 1.12 eV at most, and only a higher one for 25. It found one for 1 of the 2 that had none.", "In 14 random cases with no spin in the narrower cells, VASP's r²SCAN+rVV10 gave the saddles' heights over their two ends within 0.008 eV of this program's on average (1.0% of their mean size), and 0.04 eV at worst."], "outcome": "The top is a saddle that was converged on DFT's forces, with a negative curvature along its mode. DFT relaxations from its two sides gave the structures before and after it. Those could stop at 0.05 eV/Å, so either may be a shelf and no true minimum.", "top_above_the_reactants_eV": {"covered": {"rev-vdW-DF2": 0.81, "r²SCAN+rVV10": 0.99, "optB88-vdW": 0.72, "RPBE": 0.18, "range": "0.81 eV, 120% of their mean size (0.27 eV without RPBE)"}, "clean": {"rev-vdW-DF2": 0.72, "r²SCAN+rVV10": 0.77, "optB88-vdW": 0.74, "RPBE": 0.61}}, "top_above_the_free_molecule_eV": {"covered": {"rev-vdW-DF2": -1.28, "r²SCAN+rVV10": -1.63, "optB88-vdW": -1.42, "RPBE": 1.02, "range": "2.65 eV, 198% of their mean size (0.35 eV without RPBE)", "signs": "differ, but only by RPBE's"}, "clean": {"rev-vdW-DF2": -0.63, "r²SCAN+rVV10": -0.96, "optB88-vdW": -0.63, "RPBE": 1.12}}, "rise_of_the_top_from_the_clean_face_eV": {"rev-vdW-DF2": -0.65, "r²SCAN+rVV10": -0.67, "optB88-vdW": -0.79, "RPBE": -0.1, "range": "0.69 eV, 125% of their mean size (0.14 eV without RPBE)", "signs": "agree"}, "rates": {"about": "By transition-state theory, at kT/h over the highest in free energy of the top and the two sides, with no tunnelling, diffusion or count of equivalent paths. Where two fragments meet, a constant is per site, and is to be multiplied by both coverages. The adsorbate's atoms vibrate harmonically on a rigid slab, with imaginary modes and those under 50 cm⁻¹ raised to that, which understates the entropy of what is loosely bound. They leave out the layer's own vibrations and the entropy of its arrangements. The products apart have no energy here, so no rise to them is counted.", "°C": [200, 300, 400], "forward": {"rev-vdW-DF2_zero_point_change_to_the_top_eV": -0.1, "rev-vdW-DF2_prefactor_over_the_top_at_300_°C_per_s": "9.9e+12", "log10_rate_constant_per_s": {"rev-vdW-DF2": [5.3, 6.7, 7.7], "r²SCAN+rVV10": [3.4, 5.1, 6.3], "optB88-vdW": [6.3, 7.5, 8.4], "RPBE": [12.1, 12.3, 12.4], "range": [8.7, 7.2, 6.1], "range_without_RPBE": [2.9, 2.4, 2.1]}}, "from_the_gas": {"about": "Of an ideal gas that is trapped at every collision, and then either leaves or takes this step, on 15 sites a nm². It assumes a free way to where the path begins, which may be a ready hole in the layer, so the real chance may be orders of magnitude lower.", "collisions_per_site_and_s_at_10_Pa": [5000.0, 4500.0, 4200.0], "log10_chance_per_collision_if_the_way_in_is_free": {"rev-vdW-DF2": [0.0, 0.0, 0.0], "r²SCAN+rVV10": [0.0, 0.0, 0.0], "optB88-vdW": [0.0, 0.0, 0.0], "RPBE": [-15.4, -13.6, -12.2], "range": [15.4, 13.6, 12.2], "range_without_RPBE": [0.0, 0.0, 0.0]}}}, "in_rev-vdW-DF2": {"apart": {"Rh(MeCp)(chd)*": "C to 1 Rh (×4)"}, "along_the_path": {"before": {"eV_against_the_top_on_the_structures_mesh": -0.23, "parting_C21–H22_Å": 1.17, "bonded": "H to 1 Rh"}, "top": {"eV_against_the_top_on_the_structures_mesh": 0.0, "parting_C21–H22_Å": 1.58, "bonded": "H to 1 Rh"}, "after": {"eV_against_the_top_on_the_structures_mesh": -0.71, "parting_C21–H22_Å": 3.31, "bonded": "H to 3 Rh"}}, "at_the_top": {"bonds_to_the_slab_Å": {"H22–Rh(s)": [1.66]}, "own_bonds_Å": {"Rh1–C6": 2.23, "C2–C6": 1.49, "Rh1–C7": 2.2, "C6–C7": 1.43, "Rh1–C9": 2.21, "C7–C9": 1.44, "Rh1–C11": 2.2, "C9–C11": 1.43, "Rh1–C13": 2.18, "C6–C13": 1.44, "C11–C13": 1.44, "Rh1–C15": 2.16, "Rh1–C17": 2.15, "C15–C17": 1.43, "Rh1–C19": 2.17, "C17–C19": 1.43, "C19–C21": 1.43, "C21–C24": 1.52, "Rh1–C27": 2.21, "C15–C27": 1.42, "C24–C27": 1.5}, "bader_charge_e": 0.84, "bader_charges_e": {"Rh1": 0.54, "C2": 0.04, "C6": -0.04, "C7": -0.09, "C9": -0.08, "C11": -0.08, "C13": -0.09, "C15": -0.08, "C17": -0.1, "C19": -0.08, "C21": -0.06, "C24": 0.06, "C27": -0.08}, "work_function_eV": {"the_layer_alone": 6.87, "with_it": 4.75}, "wavenumbers_cm-1": "563i 28 34 38 53 69 70 101 131 153 167 201 259 307 320 350 370 382 387 412 501 547 556 571 589 613 627 661 692 802 808 814 842 860 869 878 895 910 916 933 952 963 970 986 1003 1010 1017 1032 1050 1081 1128 1131 1148 1212 1221 1288 1304 1320 1357 1361 1368 1369 1377 1385 1416 1434 1438 1441 1459 1506 2466 2944 3008 3023 3041 3053 3092 3093 3104 3128 3134 3137 3147 3160", "to_the_nearest_spectators_Å": ["H26–O(l) 2.48", "H20–O(l) 2.51", "H18–O(l) 2.51"], "structure_Å": "Rh1 0.00 0.00 4.82; C2 -1.41 2.88 5.67; H3 -2.34 2.62 5.14; H4 -0.80 3.48 4.98; H5 -1.68 3.52 6.53; C6 -0.68 1.67 6.14; C7 0.74 1.51 6.24; H8 1.47 2.26 5.97; C9 1.02 0.20 6.77; H10 2.01 -0.21 6.96; C11 -0.22 -0.48 6.96; H12 -0.35 -1.49 7.33; C13 -1.27 0.42 6.55; H14 -2.33 0.20 6.56; C15 -1.26 -0.50 3.14; H16 -2.34 -0.32 3.21; C17 -0.39 0.59 2.79; H18 -0.80 1.58 2.61; C19 1.02 0.39 2.94; H20 1.69 1.25 2.91; C21 1.57 -0.93 3.00; H22 2.14 -1.02 1.53; H23 2.59 -1.03 3.39; C24 0.66 -2.14 3.03; H25 0.53 -2.57 1.99; H26 1.10 -2.95 3.63; C27 -0.67 -1.71 3.58; H28 -1.32 -2.47 4.02; Rh(s) 2.10 -0.92 -0.13; O(l) 2.91 -4.32 2.63; O(l) 3.64 2.79 2.53; O(l) -3.28 1.96 2.49"}}, "notes": ["In RPBE the reactant lies above the free molecule at this structure, so barriers and rates from that state mean little there."], "doubts": ["The barrier to getting through the layer from the gas has no estimate here, and may be what limits this step."], "run_times": ["a search for a fragment's layers with the learned potential PET-MAD (162 atoms): 3,281 s on 16 vCPUs (AMD EPYC).", "anneals by molecular dynamics, and relaxations with a learned potential, and not DFT (124 atoms): 139 s on one shared H100.", "relaxations with a learned potential, and not DFT (124 atoms): 2 s on one shared H100.", "rev-vdW-DF2 relaxation of a slab in our DFT code, 4 runs (124 atoms): 182 to 451 s each on 16 vCPUs (AMD EPYC, Intel Xeon).", "rev-vdW-DF2 single point on a slab in our DFT code, with a search for lower electronic states, 4 runs (124 to 152 atoms): 228 to 4,836 s each on 16 vCPUs (Intel Xeon).", "a search for a fragment's poses with the learned potential PET-MAD (128 atoms): 1,132 s on 16 vCPUs (AMD EPYC).", "a search for a step's saddles with the learned potential PET-MAD, 2 runs (128 to 152 atoms): 2,730 to 3,513 s each on 16 vCPUs (AMD EPYC).", "a search for a fragment's poses among spectators with the learned potential PET-MAD (152 atoms): 458 s on 16 vCPUs (Intel Xeon).", "rev-vdW-DF2 search for a saddle and its ends in our DFT code, with the learned potential PET-MAD choosing the steps (152 atoms): 11,822 s on 16 vCPUs (Intel Xeon).", "r²SCAN+rVV10 single point on a slab in our DFT code, with a search for lower electronic states, 2 runs (124 to 152 atoms): 476 to 824 s each on 16 vCPUs (AMD EPYC, Intel Xeon).", "optB88-vdW single point on a slab in our DFT code, with a search for lower electronic states, 2 runs (124 to 152 atoms): 176 to 193 s each on 16 vCPUs (AMD EPYC).", "RPBE single point on a slab in our DFT code, with a search for lower electronic states, 2 runs (124 to 152 atoms): 114 to 138 s each on 16 vCPUs (AMD EPYC, Intel Xeon).", "rev-vdW-DF2 force constants of an adsorbate by finite differences in our DFT code, 5 runs (152 atoms): 1,516 to 3,717 s each on 16 vCPUs (AMD EPYC, Intel Xeon)."]}